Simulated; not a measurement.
{"formula": "Zn5Co19O32", "space_group": "R3m", "property": "refractive index and optical absorption", "method": {"name": "r²SCAN+U by independent particles, moved to HSE06's gap, without excitons, local fields, phonons or spin–orbit coupling", "program": "dft", "known_error": "We have no test on magnets, and in our tests on 54 other crystals with direct gaps over 1.2 eV, it missed the refractive index measured below the gap by 3% on average."}, "notes": ["In a magnet one shift for all transitions is crude, and those within an ion's own shell, which colour many such crystals, are missing.", "The onsets share the error of HSE06's gap. In our tests on 44 magnetic insulators of 3d metals, HSE06 missed the measured gap, mostly an edge of absorption, by 0.7 eV on average, and was usually too wide.", "The remaining notes are on the crystal's structure and ground state.", "In our tests on oxides, the gap in r²SCAN with a U missed measured ones by 0.5 eV on average, and was about as often too wide as too narrow.", "r²SCAN+U can choose the wrong magnetic order, or give one to a crystal that really has none."], "caution": "Some of these results are doubtful; see the notes after them.", "structure": {"cell": {"a": 5.71, "c": 55.937}, "sites": [["Zn", "3a", 0, 0, 0], ["Zn", "3a", 0, 0, 0.0624], ["Zn", "3a", 0, 0, 0.25], ["Zn", "3a", 0, 0, 0.5001], ["Zn", "3a", 0, 0, 0.5625], ["Co", "3a", 0, 0, 0.1562], ["Co", "3a", 0, 0, 0.3125], ["Co", "3a", 0, 0, 0.4063], ["Co", "3a", 0, 0, 0.6562], ["Co", "3a", 0, 0, 0.7499], ["Co", "3a", 0, 0, 0.8126], ["Co", "3a", 0, 0, 0.9062], ["Co", "9b", 0.1667, 0.8333, 0.1146], ["Co", "9b", 0.1666, 0.8334, 0.3645], ["Co", "9b", 0.1666, 0.8334, 0.6145], ["Co", "9b", 0.1666, 0.8334, 0.8646], ["O", "3a", 0, 0, 0.0971], ["O", "3a", 0, 0, 0.2153], ["O", "3a", 0, 0, 0.3472], ["O", "3a", 0, 0, 0.4653], ["O", "3a", 0, 0, 0.5972], ["O", "3a", 0, 0, 0.7152], ["O", "3a", 0, 0, 0.8473], ["O", "3a", 0, 0, 0.9653], ["O", "9b", 0.1482, 0.8518, 0.1783], ["O", "9b", 0.1481, 0.8519, 0.4282], ["O", "9b", 0.1482, 0.8518, 0.6782], ["O", "9b", 0.1482, 0.8518, 0.9282], ["O", "9b", 0.1853, 0.8147, 0.3009], ["O", "9b", 0.1853, 0.8147, 0.8009], ["O", "9b", 0.1851, 0.8149, 0.0509], ["O", "9b", 0.1852, 0.8148, 0.5509]], "relaxed_in": "r²SCAN+U (U = 2.3 eV on Co)", "starting_structure": "a calculated one from the Materials Project"}, "values": {"refractive_index_at_long_wavelengths": 2.35, "electronic_permittivity": 5.53, "refractive_index_at_589_nm": 2.47, "birefringence_at_long_wavelengths": 0.001, "birefringence_at_589_nm": 0.002, "abbe_number": 14, "onset_of_direct_absorption_at_1_per_μm_eV": 3.54, "onset_above_band_gap_eV": 0.06, "onset_of_direct_absorption_at_10_per_μm_eV": 3.73, "direct_absorption_at_589_nm_per_μm": 0, "efficiency_of_an_ideal_solar_cell_0.5_μm_thick_by_direct_absorption_percent": 1.1}, "ground_state": {"method": "r²SCAN+U", "program": "dft", "energy_above_hull_meV_per_atom": 0, "magnetic_order": "antiferromagnetic"}, "notes_on_the_results": {"notes": ["Every transition is moved up by 1.02 eV, which makes the least direct gap 3.49 eV, as in HSE06. That is also its band gap. The calculated cell, of 112 atoms, is nearly 4 copies of a smaller one, whose bands it folds together, so the least direct gap here may be an indirect gap of that smaller cell.", "The transition across r²SCAN+U's least direct gap is weak: its Kane energy 2|p|²/m is 0.01 eV, as a mean over polarisations. That is summed over the 2 transitions within about 0.03 eV of the lowest. The first transition at that point whose mean Kane energy is 1 eV or more lies 0.47 eV higher.", "The polarisations' onsets lie close together: their spread, from where one reaches 1 per μm to where all do, is 0.04 eV.", "Up to 10 eV, the mean ε₂, smoothed by 0.1 eV, has peaks of 7.9 at 4.9 eV and 8.1 at 6.9 eV.", "The order of its spins splits polarisations that the given structure makes alike, so the spread of the onsets is unsure, and the birefringence may owe something to that order."]}, "run_times": {"this_property": ["HSE06 single point with band energies (112 atoms, 6 k-points, bands at 3 k-points, spin-polarised): 18 min on 32 vCPUs (Intel Xeon).", "r²SCAN+U single point with independent-particle optics (112 atoms, 64 k-points, 1,026 bands, k·p interpolation between the k-points, spin-polarised): 17 min on 32 vCPUs (AMD EPYC).", "r²SCAN+U single point with independent-particle optics (112 atoms, 64 k-points, 1 k-point for the optics, 332 empty bands, spin-polarised): 1.9 h on 32 vCPUs (Intel Xeon).", "Together these used 80 vCPU-hours."]}}